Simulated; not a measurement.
{"formula": "ScPd2Al", "space_group": "P6_3/mmc", "property": "Bader charges", "method": {"name": "r²SCAN, with Bader's analysis of the density", "program": "our DFT code", "known_error": "In our tests on over 100 crystals, our DFT code's and VASP's mean charges of an element differed by 0.01 e in the median, and by about 0.3 e at most, in perchlorates, where our DFT code's match a calculation with all the electrons."}, "notes": ["A Bader charge is not an oxidation state: in a salt it's usually smaller, and in an alloy it also counts how the atoms share the space.", "Our own script averages the atoms' charges, and gives any maximum of the density on a bond between two like atoms of a non-metal or metalloid to those atoms.", "Electrons between the atoms, as in an electride, count as an atom's unless the density has a maximum there."], "structure": {"cell": {"a": 4.262, "c": 8.634}, "sites": [["Sc", "2c", "1/3", "2/3", 0.25], ["Pd", "4f", "1/3", "2/3", 0.585], ["Al", "2a", 0, 0, 0]], "relaxed_in": "r²SCAN", "starting_structure": "a calculated one from the Alexandria database"}, "values": {"mean_charges_e": {"Sc": 1.67, "Pd": -1.63, "Al": 1.59}, "mean_basin_volumes_Å3": {"Sc": 11.1, "Pd": 23.9, "Al": 9.0}}, "ground_state": {"method": "r²SCAN", "program": "our DFT code", "energy_above_hull_meV_per_atom": 41, "magnetic_order": "none"}, "notes_on_the_results": {"notes": ["The remaining notes are on the crystal's structure and ground state.", "The crystal lies 41 meV per atom above another structure of this formula, one from the Materials Project in space group Fm-3m."]}, "run_times": {"this_property": ["Our DFT code, r²SCAN single point with Bader charges (8 atoms, 864 k-points): 16 s on 4 vCPUs (AMD EPYC)."]}}